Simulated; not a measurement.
{"formula": "Nb3Sn", "space_group": "Pm-3n", "property": "surface energy and work function", "of": {"face": "(1 1 0)", "terminations": ["Sn, with Nb at 0.94 Å beneath it as cut", "Nb, with Nb at 0.94 Å and Nb at 1.88 Å beneath it as cut"]}, "method": {"name": "r²SCAN on a slab", "program": "dft", "known_error": "In our r²SCAN tests on four faces of Fe and Ni, work functions were 0.25 to 1.0 eV too low, and Fe's mean surface energy matched measurement; other magnets' are untested."}, "notes": ["The slab was started in the crystal's magnetic order, and no other was tried at the face.", "The surface stress is rough: in our test on one face of a metal, it went from 0.8 to 1.9 N/m with the mesh and the thickness.", "The slab's two sides differ, so its energy and stress are their means, and any pair of numbers is in the order of the terminations.", "The slab is bare and stoichiometric. A learned potential (PET-OMat) chose its cut and starting positions, from which r²SCAN relaxed it, with its middle held. A reconstruction may have been missed, and no other thickness was tried.", "The values leave out spin–orbit coupling."], "caution": "The crystal's structure or ground state is in some doubt; see the notes after the results.", "values": {"mean_surface_energy_J_per_m2": 2.11, "work_function_eV": [4.59, 3.61], "mean_tensile_surface_stress_averaged_over_directions_N_per_m": 3.2, "outer_atoms_move_out_from_slab_middle_A": [{"Sn": -0.1}, {"Nb": -0.14}]}, "structure": {"cell": {"a": 5.304}, "sites": [["Nb", "6c", 0.25, 0, 0.5], ["Sn", "2a", 0, 0, 0]], "relaxed_in": "r²SCAN", "starting_structure": "a measured one from the Crystallography Open Database", "slab": {"atoms": 24, "thickness_A": 11.3, "surface_cell": {"a": 5.3, "b": 7.5, "gamma": 90.0}}}, "ground_state": {"method": "r²SCAN", "program": "dft", "energy_above_hull_meV_per_atom": 0, "magnetic_order": "ferromagnetic", "kind_of_order_is_decided_in_this_method": false}, "notes_on_the_results": {"notes": ["The cut breaks 30.2 Nb–Sn (2.97 Å) and 25.1 Nb–Nb (2.65 to 3.25 Å) bonds per nm², for the two new faces together.", "Another cut of this face gives 2.15 J/m².", "The remaining notes are on the crystal's structure and ground state.", "The magnetic order is undecided, since the lowest states are too close to rank with confidence. DFT often gives a metal weak moments that the real one lacks, so this one's may not be real."]}, "run_times": {"this_property": ["The learned potential PET-OMat, first guess at the structure, which DFT may not use (8 atoms): 8 s on 4 vCPUs (Intel Xeon).", "The learned potential PET-OMat, screening and relaxations of candidate slabs, 3 runs (at most 96 atoms): from 38 s (1 face) to 73 s (8 faces) on 16 vCPUs, summing to 2.5 min.", "r²SCAN relaxation in a fixed cell, 8 runs (spin-polarised, cell with vacuum): from 10 min (24 atoms, 35 k-points, 5 steps) to 24 min (16 atoms, 49 k-points, 7 steps) on 16 vCPUs, summing to 2.1 h.", "r²SCAN single point, 10 runs: from 90 s (24 atoms, 88 k-points, cell with vacuum) to 26 min (16 atoms, 121 k-points, spin-polarised, cell with vacuum) on 16 vCPUs, summing to 76 min.", "r²SCAN single point, 6 runs (8 atoms): from 1.7 min (1,584 k-points) to 12 min (1,584 k-points, spin-polarised) on 4 vCPUs (Intel Xeon), summing to 34 min.", "Together these used 56 vCPU-hours.", "These runs were for 5 cuts of its faces together."]}}